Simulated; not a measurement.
{"formula": "C13H15N2O5PS", "space_group": "P-1", "property": "effective masses", "method": {"name": "r²SCAN+rVV10 without spin–orbit coupling or phonons, as the bare bands' conductivity masses, averaged over each edge's carriers at 300 K", "program": "The DFT code and BoltzTraP2 26.3.1"}, "notes": ["A carrier's mass is the harmonic mean over directions.", "The distance to the next band is the least at one k-point, among the states within 0.1 eV of the edge.", "A density-of-states mass gives the effective density of states at 300 K, and can lie under the conductivity mass where a band isn't parabolic.", "Values are capped at 50 mₑ. A heavier mass is only rough, and the interpolation's noise can make it far too light.", "Coordinates of k are in the reciprocal axes of the conventional cell.", "The remaining notes are on the crystal's structure and ground state.", "In a crystal of molecules, the gap in r²SCAN+rVV10 was typically 35 to 45% narrower than by G₀W₀ in our tests."], "caution": "Some of these results are doubtful; see the notes after them.", "values": {"electron_mass_mₑ": 15, "electron_masses_by_direction_mₑ": {"at 7° from a": 6.6, "at 11° from the normal to the ac plane": 19, "normal to the ab plane": "over 50"}, "electron_density_of_states_mass_mₑ": 10, "effective_density_of_conduction_states_at_300_K_per_cm3": 8.4e+20, "conduction_bottom_at": "near k = (−0.39, 0.17, 0.14)", "distance_to_the_next_conduction_band_eV": 0.07, "hole_mass_mₑ": 5.7, "hole_masses_by_direction_mₑ": {"at 3° from a": 2.3, "at 10° from the normal to the ac plane": 12, "normal to the ab plane": "over 50"}, "hole_density_of_states_mass_mₑ": 7.5, "effective_density_of_valence_states_at_300_K_per_cm3": 5.1e+20, "valence_top_at": "Γ", "distance_to_the_next_valence_band_eV": 0.0}, "structure": {"cell": {"a": 7.103, "b": 7.475, "c": 15.515, "alpha": 92.91, "beta": 101.5, "gamma": 114.84}, "sites": [["C", "2i", 0.0939, 0.1018, 0.2416], ["C", "2i", 0.1243, 0.6753, 0.8708], ["C", "2i", 0.1036, 0.8219, 0.31], ["C", "2i", 0.1304, 0.0132, 0.3233], ["C", "2i", 0.1964, 0.1191, 0.4133], ["C", "2i", 0.204, 0.8096, 0.4611], ["C", "2i", 0.2728, 0.2834, 0.0156], ["C", "2i", 0.2351, 0.0051, 0.4828], ["C", "2i", 0.2431, 0.6978, 0.5251], ["C", "2i", 0.3071, 0.0898, 0.5727], ["C", "2i", 0.3129, 0.7849, 0.6134], ["C", "2i", 0.3446, 0.9805, 0.6373], ["C", "2i", 0.43, 0.8937, 0.1174], ["H", "2i", 0.0555, 0.7381, 0.2441], ["H", "2i", 0.1202, 0.5673, 0.9158], ["H", "2i", 0.1493, 0.3549, 0.3218], ["H", "2i", 0.1742, 0.8209, 0.9095], ["H", "2i", 0.1778, 0.155, 0.0441], ["H", "2i", 0.2139, 0.2584, 0.9437], ["H", "2i", 0.2372, 0.6836, 0.8309], ["H", "2i", 0.2225, 0.5486, 0.5049], ["H", "2i", 0.3338, 0.2424, 0.5898], ["H", "2i", 0.3925, 0.8669, 0.0448], ["H", "2i", 0.3467, 0.701, 0.6643], ["H", "2i", 0.4413, 0.3144, 0.0339], ["H", "2i", 0.4004, 0.0482, 0.7065], ["H", "2i", 0.4111, 1.024, 0.14], ["H", "2i", 0.4072, 0.0869, 0.8555], ["P", "2i", 0.3034, 0.5274, 0.1522], ["O", "2i", 0.0565, 0.0153, 0.1662], ["O", "2i", 0.1349, 0.7186, 0.3739], ["O", "2i", 0.251, 0.4569, 0.0482], ["O", "2i", 0.2209, 0.292, 0.4315], ["O", "2i", 0.2803, 0.7293, 0.1492], ["N", "2i", 0.0881, 0.3929, 0.1883], ["N", "2i", 0.1038, 0.2862, 0.2574], ["S", "2i", 0.4325, 0.4556, 0.7774]], "relaxed_in": "r²SCAN+rVV10", "starting_structure": "a measured one from the Crystallography Open Database"}, "ground_state": {"method": "r²SCAN+rVV10", "program": "dft", "energy_above_hull_meV_per_atom": 286, "magnetic_order": "none"}, "notes_on_the_results": {"notes": ["Electrons, whose edge lies at a point near k = (−0.39, 0.17, 0.14): 6.57 mₑ at 7° from a, 19.3 at 11° from the normal to the ac plane and over 34000 normal to the ab plane, with a harmonic mean of 14.7. Their density-of-states mass, with all bands and valleys, is 10.4 mₑ. At the edge's own wavevector, the next band lies 0.24 eV higher. Among the states within 0.1 eV of the edge, that vertical distance falls to about 0.07 eV.", "Holes, whose edge lies at Γ: 2.28 mₑ at 3° from a, 12.0 at 10° from the normal to the ac plane and 140 normal to the ab plane, with a harmonic mean of 5.68. Their density-of-states mass, with all bands and valleys, is 7.48 mₑ. At the edge's own wavevector, the next band lies 0.01 eV lower. Among the states within 0.1 eV of the edge, that vertical distance falls to zero.", "HSE06 puts the valence top at zone-boundary point k = (0, 0.5, 0), so the holes' masses may differ from these.", "The remaining notes are on the crystal's structure and ground state.", "The crystal's relaxation moved far from the starting structure.", "Its volume ends 7% smaller than in the measured structure from which it began. The calculation leaves out thermal and zero-point expansion."], "on_the_method": {"known_error": "We have no test on crystals of molecules or on bands as narrow as its electrons' and holes', whose masses depend strongly on the functional, and whose real carriers often hop as small polarons."}}, "run_times": {"this_property": ["r²SCAN+rVV10 single point with band energies, 5 runs (74 atoms, 18 k-points): from 11 s (bands at 1 k-point) to 90 s (bands at 320 k-points) on 16 vCPUs (AMD EPYC), summing to 4.8 min.", "BoltzTraP2, band interpolation and Boltzmann transport (74 atoms, 11 bands, 302 irreducible k-points): 3 s on 4 vCPUs (Intel Xeon).", "Together these used 77 vCPU-minutes."]}}